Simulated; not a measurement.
{"formula": "BiNbO4", "space_group": "Pnna", "property": "the electronic and static permittivities, Born charges and optical vibrations at Γ", "method": {"name": "the dielectric response, starting from the crystal as relaxed in LDA", "program": "our DFT code", "run_in": "LDA", "as_run": ["Our DFT code calculated the response to a field and the vibrations at Γ by perturbation theory in LDA, for the relaxed crystal."], "by_quantity": ["birefringence: LDA, of the electrons alone, at long wavelengths; in size", "refractive index: LDA, of the electrons alone, at long wavelengths"], "in_general": "Perturbation theory gives the electronic permittivity and, except in most magnets, the Born charges. Where it can't take the ground state's functional, another stands in. Harmonic vibrations give the ions' part. Against measurements, r²SCAN's electronic permittivity was typically 5% off (HSE06's 2%), at worst 31% high or 66% low, and the top frequency 3%. Across 120 crystals, r²SCAN's static permittivity was typically 4% off below 20, and 21% above. Our DFT code gives the electrons' response and force constants. A repeat uses VASP. Our own scripts take slopes where runs give only forces or Berry phases, impose symmetry and sum rules, find the modes, and apply Gonze and Lee's formulas."}, "notes": ["Our DFT code calculated the response to a field and the vibrations at Γ by perturbation theory in LDA, for the relaxed crystal."], "caution": "Some of these results are doubtful; see the notes after them.", "values": {"electronic_permittivity": 6.37, "static_permittivity": null, "refractive_index": 2.524, "birefringence": 0.121, "lowest_optical_vibration_at_Γ_in_cm⁻¹": 15, "highest_vibration_at_Γ_without_the_longitudinal_shift_in_cm⁻¹": 875, "highest_vibration_at_Γ_with_the_longitudinal_shift_in_cm⁻¹": 875}, "structure": {"cell": {"a": 5.621, "b": 11.558, "c": 4.939}, "sites": [["Bi", "4c", 0.25, 0, 0.2275], ["Nb", "4d", 0.648, 0.25, 0.25], ["O", "8e", 0.0811, 0.0989, 0.917], ["O", "8e", 0.1411, 0.6919, 0.007]], "relaxed_in": "LDA", "starting_structure": "a measured one from the Crystallography Open Database"}, "notes_on_the_results": {"notes": ["Electronic permittivity ε∞, with the ions held: 6.13 along a, 6.74 along b and 6.24 along c, with a mean of 6.37. Well below the gap and above the vibrations, the mean gives a refractive index of 2.524, and the birefringence is 0.121.", "Born charges in e, as means over directions: Bi +4.58 (principal values +4.09, +4.18 and +5.48), Nb +7.52, O1 −2.96 (principal values −4.93, −2.89 and −1.07), O2 −3.09 (principal values −5.65, −2.34 and −1.28).", "The static permittivity is too unsure to count as a result. A polar vibration, at 15 cm⁻¹, is too near zero to tell whether the crystal would distort, since for such a vibration a real frequency under 21 cm⁻¹ can't be told from an imaginary one. As calculated, the static permittivity would be 25.6 along a, 194 along b and 33.1 along c, with a mean of 84.1. The polar vibrations' mean frequency, weighted by what each adds and taken over inverse squares, is only roughly 22 cm⁻¹.", "Optical vibrations at Γ, without the longitudinal shift, run from 15 to 875 cm⁻¹, and number 69. The lowest one's kinetic energy is 63% Bi and 36% O, and the highest one's 98% O. With the field that a long polar wave brings, the polar vibrations reach 781 cm⁻¹ at most, so the highest frequency is still the 875 of one that isn't polar."], "on_the_method": {"caveats": ["The static permittivity is too unsure to count as a result. A polar vibration, at 15 cm⁻¹, is too near zero to tell whether the crystal would distort, since for such a vibration a real frequency under 21 cm⁻¹ can't be told from an imaginary one."]}}, "run_times": {"this_calculation": ["Our DFT code, LDA DFPT Γ-point phonons, permittivity and Born charges with their ground state (24 atoms, 36 k-points, further k-points of its own for the field's response): 62 s on 16 vCPUs (Intel Xeon).", "Our DFT code, LDA DFPT Γ-point phonons with their ground state (24 atoms, 120 k-points): 73 s on 16 vCPUs (AMD EPYC).", "Together these used 36 vCPU-minutes."]}}